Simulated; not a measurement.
{"formula": "Ba2Au3ZnSb4", "space_group": "P-4m2", "property": "Mössbauer parameters", "of": {"nucleus": "197Au"}, "method": {"name": "r²SCAN+rVV10", "program": "dft", "known_error": "Those of linear gold(I) were 11 to 38% too small, and those of square-planar gold(III) up to 1.9 mm/s off, most of all where the measured one is near zero."}, "notes": ["Spin–orbit coupling is left out, which can move the gradients at and beside Au and Sb. In our tests it moved some heavy elements' by next to nothing, and Bi's in Bi₂Se₃ by over half."], "caution": "Some of these results are doubtful; see the notes after them.", "structure": {"cell": {"a": 4.89, "c": 10.997}, "sites": [["Ba", "2g", 0, 0.5, 0.2416], ["Au", "1a", 0, 0, 0], ["Au", "2g", 0, 0.5, 0.6292], ["Zn", "1b", 0.5, 0.5, 0], ["Sb", "1c", 0.5, 0.5, 0.5], ["Sb", "1d", 0, 0, 0.5], ["Sb", "2g", 0, 0.5, 0.8751]], "relaxed_in": "r²SCAN+rVV10", "starting_structure": "a calculated one from the Alexandria database"}, "values": {"sites": {"Au1": {"isomer_shift_mm_per_s": null, "quadrupole_splitting_mm_per_s": -0.48, "Vzz_1e21_V_per_m2": -4.5, "asymmetry": 0, "Vzz_axis": "along c"}, "Au2": {"isomer_shift_mm_per_s": null, "quadrupole_splitting_mm_per_s": -0.91, "Vzz_1e21_V_per_m2": -8.55, "asymmetry": 0.16, "Vzz_axis": "along c (towards a neighbouring Sb)"}}}, "ground_state": {"method": "r²SCAN+rVV10", "program": "dft", "energy_above_hull_meV_per_atom": 30, "magnetic_order": "none"}, "notes_on_the_results": {"notes": ["The parameters are for atoms at rest. Velocities are for the γ ray of 77.3 keV. The splitting has the sign of eQVzz, for the ground level's tabulated quadrupole moment Q of +547 mb (Stone, IAEA, INDC(NDS)-0833, 2021). A site's number counts its element's sites in the structure's order.", "At Au1 the isomer shift comes out as +1.94 mm/s.", "At Au2 the isomer shift comes out as +1.97 mm/s.", "At Au2, a coarser mesh of k-points changes the quadrupole splitting by 0.07 mm/s.", "By Löwdin's projections in the DFT code, Au1's d orbitals hold 9.71 electrons, and dxy + dx²−y² − (dxz + dyz)/2 − dz² is 0.00, with z along the axis of Vzz; Au2's d orbitals hold 9.65 electrons, and dxy + dx²−y² − (dxz + dyz)/2 − dz² is −0.01, with z along the axis of Vzz. These counts move charge from anions to cations, so they compare only between sites with like neighbours, and to about 0.03 electron. A positive imbalance makes Vzz more positive, but uneven p orbitals, which aren't counted, often outweigh it.", "The isomer shift is against a source in Pt, from the density at the nucleus by a straight line that is fitted to the measured shifts of 12 sites. It misses those by nearly a fifth of their range, so the shift isn't given as a value."]}, "run_times": {"this_property": ["r²SCAN+rVV10 single point with electric field gradients (10 atoms, 1,440 k-points): 1.9 min on 4 vCPUs (Intel Xeon).", "r²SCAN+rVV10 single point with electric field gradients on a coarser k-mesh as a check (10 atoms, 648 k-points): 73 s on 4 vCPUs (Intel Xeon).", "r²SCAN+rVV10 single point (10 atoms, 384 k-points): 66 s on 4 vCPUs (AMD EPYC).", "Together these used 17 vCPU-minutes."]}}